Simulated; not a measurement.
{"formula": "LiAlSi2O6", "space_group": "C2/c", "property": "phonon spectrum", "method": {"name": "harmonic phonons by finite displacements in r²SCAN", "program": "The DFT code for the forces and phonopy 4.13 for the interpolation, with our own scripts for the force constants and sums", "known_error": "In our tests of r²SCAN on insulators without moments, the highest optical frequency at Γ, without any longitudinal shift, was typically 1.3% from the measured one (91 crystals) and the entropy at 298 K 1.2% (62), with nine in ten within about 6 and 4%, but one soft polar mode was 30% too low."}, "notes": ["The force constants are from frozen waves at 6 distinct wavevectors, on a superlattice that is at least 10 Å across.", "The LO–TO splitting is from Born charges and ε∞ found by perturbation theory with r²SCAN.", "The optical frequencies at Γ are without the shift of the longitudinal modes.", "The sums over the modes are given whether or not the crystal survives to each temperature, and leave out anharmonicity and thermal expansion.", "An instability between the calculated wavevectors could be missed, as could a weak one to a uniform strain.", "The Debye temperature is that of a Debye spectrum with the same mean frequency, and can lie far from the usual one, which rests on the sound waves.", "The dispersion's lines are in the reciprocal axes of the conventional cell, and run from Γ up to the wave that doubles the primitive cell. A point with * is interpolated, which is least sure for the lowest branches, and can make a real mode imaginary. At ζ = 0 the longitudinal modes have their shift for that direction.", "Wavevectors q are in the reciprocal axes of the conventional cell.", "The remaining notes are on the crystal's structure and ground state.", "The gap in r²SCAN is typically 20 to 30% too narrow, by our tests."], "values": {"has_imaginary_modes": false, "highest_frequency_cm-1": 1213, "optical_frequencies_at_gamma_cm-1": [127, 130, 139, 187, 187, 221, 226, 236, 251, 257, 277, 290, 294, 301, 304, 314, 325, 330, 332, 339, 352, 360, 362, 383, 394, 396, 407, 421, 447, 449, 451, 472, 485, 519, 521, 538, 546, 571, 588, 617, 625, 664, 704, 785, 787, 857, 870, 885, 976, 1024, 1027, 1059, 1072, 1077, 1084, 1094, 1108], "highest_longitudinal_frequency_at_gamma_cm-1": 1213, "frequencies_at_zone_boundary_cm-1": {"q = (1, 0, 0)": [64, 65, 131, 164, 166, 174, 184, 195, 207, 230, 252, 253, 262, 271, 275, 293, 296, 300, 302, 315, 322, 324, 364, 369, 372, 390, 392, 398, 417, 418, 423, 451, 460, 471, 477, 480, 511, 522, 544, 556, 561, 566, 567, 639, 712, 729, 771, 802, 859, 890, 895, 1001, 1021, 1031, 1032, 1061, 1063, 1098, 1132, 1184], "q = (1/2, 1/2, 0)": [96, 106, 129, 136, 139, 156, 171, 196, 202, 212, 230, 256, 268, 274, 277, 288, 290, 302, 317, 321, 331, 344, 349, 352, 367, 371, 391, 408, 413, 419, 427, 440, 448, 465, 478, 493, 504, 515, 539, 555, 579, 598, 599, 635, 676, 720, 778, 795, 857, 890, 940, 956, 1023, 1027, 1044, 1064, 1093, 1096, 1117, 1180], "q = (1/2, 1/2, 1/2)": [99, 111, 143, 161, 173, 194, 201, 207, 235, 238, 263, 270, 272, 286, 289, 295, 300, 315, 316, 320, 329, 330, 337, 345, 353, 357, 383, 390, 391, 414, 418, 438, 462, 468, 474, 497, 508, 512, 550, 560, 591, 597, 613, 621, 710, 711, 740, 743, 862, 869, 936, 938, 1036, 1056, 1071, 1076, 1100, 1108, 1123, 1141], "q = (1, 0, 1/2)": [118, 118, 160, 160, 196, 196, 212, 212, 247, 247, 257, 257, 274, 274, 289, 289, 303, 303, 308, 308, 321, 321, 336, 336, 374, 374, 384, 384, 400, 400, 448, 448, 470, 470, 484, 484, 531, 531, 542, 542, 587, 587, 613, 613, 688, 688, 749, 749, 875, 875, 930, 930, 1036, 1036, 1086, 1086, 1114, 1114, 1124, 1124], "q = (0, 0, 1/2)": [151, 151, 171, 171, 182, 182, 204, 204, 214, 214, 233, 233, 270, 270, 286, 286, 306, 306, 315, 315, 334, 334, 339, 339, 363, 363, 377, 377, 386, 386, 440, 440, 474, 474, 482, 482, 521, 521, 546, 546, 600, 600, 630, 630, 715, 715, 729, 729, 876, 876, 937, 937, 1050, 1050, 1061, 1061, 1102, 1102, 1134, 1134]}, "dispersion_cm-1": {"(ζ, 0, 0)": {"ζ = 0": [0, 0, 0, 129, 130, 139, 187, 215, 221, 226, 236, 251, 257, 277, 290, 294, 301, 307, 314, 325, 330, 337, 339, 352, 362, 383, 387, 394, 402, 407, 421, 447, 451, 466, 485, 497, 519, 521, 538, 546, 571, 588, 617, 663, 667, 704, 785, 787, 857, 885, 976, 985, 1027, 1027, 1059, 1072, 1077, 1094, 1108, 1132], "ζ = 1/2*": [72, 74, 105, 142, 147, 164, 176, 194, 211, 212, 232, 257, 267, 272, 285, 292, 299, 299, 311, 315, 329, 334, 346, 348, 375, 386, 395, 407, 410, 425, 427, 438, 443, 474, 476, 499, 504, 522, 544, 552, 566, 577, 605, 627, 684, 732, 775, 797, 857, 890, 935, 993, 1024, 1030, 1043, 1067, 1068, 1096, 1122, 1163], "ζ = 1": [64, 65, 131, 164, 166, 174, 184, 195, 207, 230, 252, 253, 262, 271, 275, 293, 296, 300, 302, 315, 322, 324, 364, 369, 372, 390, 392, 398, 417, 418, 423, 451, 460, 471, 477, 480, 511, 522, 544, 556, 561, 566, 567, 639, 712, 729, 771, 802, 859, 890, 895, 1001, 1021, 1031, 1032, 1061, 1063, 1098, 1132, 1184]}, "(0, ζ, 0)": {"ζ = 0": [0, 0, 0, 127, 130, 139, 187, 187, 226, 236, 238, 251, 257, 277, 294, 301, 304, 311, 325, 328, 330, 332, 340, 352, 360, 362, 383, 394, 396, 407, 421, 447, 449, 455, 472, 513, 519, 538, 546, 554, 588, 617, 625, 635, 664, 704, 785, 787, 865, 870, 885, 976, 1024, 1027, 1059, 1077, 1084, 1084, 1108, 1213], "ζ = 1/2*": [82, 101, 132, 132, 148, 151, 186, 192, 194, 227, 234, 244, 258, 272, 284, 294, 299, 306, 318, 320, 324, 338, 341, 362, 363, 381, 393, 405, 418, 424, 433, 433, 445, 450, 485, 488, 521, 522, 540, 543, 575, 582, 613, 641, 700, 709, 778, 795, 861, 874, 892, 990, 1023, 1027, 1047, 1072, 1072, 1102, 1107, 1202], "ζ = 1": [64, 65, 131, 164, 166, 174, 184, 195, 207, 230, 252, 253, 262, 271, 275, 293, 296, 300, 302, 315, 322, 324, 364, 369, 372, 390, 392, 398, 417, 418, 423, 451, 460, 471, 477, 480, 511, 522, 544, 556, 561, 566, 567, 639, 712, 729, 771, 802, 859, 890, 895, 1001, 1021, 1031, 1032, 1061, 1063, 1098, 1132, 1184]}, "(0, 0, ζ)": {"ζ = 0": [0, 0, 0, 130, 131, 139, 187, 221, 226, 236, 242, 251, 257, 290, 294, 297, 301, 304, 314, 325, 330, 332, 339, 352, 361, 362, 383, 394, 396, 407, 421, 447, 451, 463, 485, 519, 521, 538, 546, 571, 588, 609, 617, 625, 664, 704, 785, 787, 857, 885, 885, 976, 1027, 1059, 1072, 1077, 1077, 1094, 1108, 1159], "ζ = 1/4*": [90, 94, 127, 154, 170, 196, 197, 207, 220, 231, 235, 253, 260, 270, 281, 289, 291, 301, 304, 314, 323, 330, 348, 353, 357, 368, 377, 380, 396, 423, 425, 447, 450, 477, 478, 516, 516, 530, 541, 564, 585, 606, 624, 633, 670, 704, 756, 776, 866, 883, 902, 966, 1036, 1060, 1061, 1065, 1093, 1105, 1110, 1153], "ζ = 1/2": [151, 151, 171, 171, 182, 182, 204, 204, 214, 214, 233, 233, 270, 270, 286, 286, 306, 306, 315, 315, 334, 334, 339, 339, 363, 363, 377, 377, 386, 386, 440, 440, 474, 474, 482, 482, 521, 521, 546, 546, 600, 600, 630, 630, 715, 715, 729, 729, 876, 876, 937, 937, 1050, 1050, 1061, 1061, 1102, 1102, 1134, 1134]}}, "density_of_states": {"bin_width_cm-1": 100, "percent_of_modes": [1, 10, 17, 18, 13, 10, 5, 5, 4, 3, 8, 5, 0]}, "mean_frequency_cm-1": 513, "mean_frequency_by_element_cm-1": {"Li": 292, "Al": 413, "Si": 605, "O": 535}, "debye_temperature_of_the_mean_frequency_K": 983, "widest_gap_cm-1": 54, "branch_groups": [{"branches": 48, "range_cm-1": [0, 802], "kinetic_energy_percent": {"O": 57, "Si": 18, "Li": 12, "Al": 12}}, {"branches": 4, "range_cm-1": [856, 1001], "kinetic_energy_percent": {"O": 67, "Si": 32}}, {"branches": 8, "range_cm-1": [1021, 1213], "kinetic_energy_percent": {"O": 73, "Si": 26}}], "zero_point_energy_meV_per_atom": 95.3, "vibrational_free_energy_meV_per_atom": {"50 K": 95, "100 K": 95, "200 K": 90, "298 K": 79, "600 K": 16, "1000 K": -118}, "vibrational_entropy_J_per_K_mol_atoms": {"50 K": 0.4, "100 K": 2.1, "200 K": 7.6, "298 K": 13.1, "600 K": 26.3, "1000 K": 37.8}, "isochoric_heat_capacity_J_per_K_mol_atoms": {"50 K": 1.1, "100 K": 4.6, "200 K": 11.5, "298 K": 15.8, "600 K": 21.5, "1000 K": 23.5}, "isochoric_specific_heat_at_298_K_J_per_g_K": 0.847, "mean_on_site_force_constant_N_per_m": {"Li": 39, "Al": 314, "Si": 772, "O": 363}, "rms_displacement_along_one_axis_at_298_K_Å": {"Li": 0.133, "Al": 0.062, "Si": 0.059, "O": 0.08}, "rms_displacement_along_one_axis_at_0_K_Å": {"Li": 0.096, "Al": 0.043, "Si": 0.039, "O": 0.054}, "rms_displacement_by_axis_at_298_K_Å": {"Li": {"a": 0.128, "b": 0.122, "c": 0.141}, "Al": {"a": 0.062, "b": 0.062, "c": 0.062}, "Si": {"a": 0.057, "b": 0.064, "c": 0.057}, "O": {"a": 0.075, "b": 0.085, "c": 0.08}}}, "measured": ["The measured heat capacity is 15.89 J/(K·mol of atoms), at 298 K (assessed by Robie and Hemingway, U.S. Geological Survey Bulletin 2131, 1995).", "The measured standard entropy is 12.93 J/(K·mol of atoms), at 298 K (assessed by Robie and Hemingway, U.S. Geological Survey Bulletin 2131, 1995).", "A measured heat capacity is at constant pressure, and so tends to lie above one at constant volume. It also includes any share of the spins and of the conduction electrons.", "A measured entropy includes any share of the spins and of the conduction electrons, and what expansion adds, which a value at a fixed volume leaves out.", "Measured: heat capacity 76 cal/(mol K) for Li2Al2Si4O12 (spodumene, 298 K).", "Measured: heat capacity 158.9 J/(mol K) (α-spodumene, 298 K).", "Measured: heat capacity 76 cal/(mol K) for Li2Al2Si4O12, or 15.9 J/(K·mol of atoms) (spodumene, 298 K).", "Measured: standard entropy 30.9 cal/(mol K), or 12.93 J/(K·mol of atoms) (α spodumene, 298 K).", "Measured: standard entropy 129.3 J/(mol K) (298.15 K, evaluated compilation)."], "structure": {"cell": {"a": 9.495, "b": 8.388, "c": 5.221, "beta": 110.42}, "sites": [["Li", "4e", 0, 0.2284, 0.25], ["Al", "4e", 0, 0.5929, 0.25], ["Si", "8f", 0.2061, 0.0937, 0.7416], ["O", "8f", 0.1095, 0.4171, 0.1416], ["O", "8f", 0.1348, 0.2673, 0.6997], ["O", "8f", 0.1441, 0.0158, 0.4367]], "relaxed_in": "r²SCAN", "starting_structure": "a measured one from the Crystallography Open Database"}, "ground_state": {"method": "r²SCAN", "program": "dft", "energy_above_hull_meV_per_atom": 7, "magnetic_order": "none"}, "notes_on_the_results": {"notes": ["The zone's boundary is listed only where a wave doubles the cell. The softest mode there has 73% of its kinetic energy on O and 24% on Si. O moves furthest."]}, "run_times": {"this_property": ["r²SCAN single point, 33 runs (20 atoms, 64 k-points): 9 to 25 s each on 4 vCPUs (AMD EPYC), summing to 10 min.", "r²SCAN single point, 106 runs (40 atoms, 32 k-points): 8 to 16 s each on 16 vCPUs (AMD EPYC), summing to 20 min.", "r²SCAN DFPT permittivity and Born charges with their ground state (20 atoms, 48 k-points, further k-points of its own for the field's response): 3 s on one H100 GPU.", "phonopy, phonon spectrum and thermal properties from given force constants (20 atoms): 7 s on 4 vCPUs (AMD EPYC).", "phonopy, phonon density of states from given force constants (20 atoms): 4 s on 4 vCPUs (AMD EPYC).", "phonopy, phonon dispersion from given force constants (20 atoms): 2 s on 4 vCPUs (AMD EPYC).", "Together these used 6.1 vCPU-hours and 3 s of an H100."]}}